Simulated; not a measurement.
{"formula": "Pt3Ge4", "space_group": "C2/m", "property": "orbital make-up of the electronic states", "method": {"name": "r²SCAN, with Löwdin's projections of the states", "program": "our DFT code", "known_error": "In our tests on 61 crystals, our DFT code and VASP agreed within 0.05 eV on a centre and 1 point on a share nine times in ten, but another choice of orbitals often changes a share by 10 to 60% of itself, and typically moves a centre by 0.1 eV, or by 0.3 for an early metal's d and 0.7 for a metal's p."}, "notes": ["Our DFT code projects the states on free atoms' orbitals, made orthogonal by Löwdin's method, and our own script averages over energy, so counts and shares are approximate.", "A shell's centre is the mean energy of the middle 80% of its filled states, over all its element's atoms, and its marks are the means around their 10% and 90% points. Its count includes its share of the bonds, so a formally empty shell has one too.", "Energies are from the Fermi level, and states are counted down to −12 eV, or −17 for Ge 4s and Ge 4p. A shell may have gaps between its marks, so its centre is a mean and needn't be a level. Weight in a distant band can pull a mark far out, and the centre too.", "Densities of states are of both spins, and are converged to about 5%, except beside narrow peaks and in dips. Those at the Fermi level are averaged over about 0.1 eV, so beside a steep edge they take in its tail.", "The rest of the states lies in shells that aren't named, such as most elements' outer s, or in no orbital, as between the atoms. Most metals' empty p shells aren't projected on, so their neighbours' counts and shares take in part of that weight.", "These states are calculated without spin–orbit coupling, which would split Pt 5d."], "caution": "The crystal's structure or ground state is in some doubt; see the notes after the results.", "structure": {"cell": {"a": 12.167, "b": 3.728, "c": 5.69, "beta": 107.56}, "sites": [["Pt", "2a", 0, 0, 0], ["Pt", "4i", 0.2463, 0, 0.3159], ["Ge", "4i", 0.1701, 0, 0.8537], ["Ge", "4i", 0.434, 0, 0.657]], "relaxed_in": "r²SCAN", "starting_structure": "a calculated one from the Alexandria database"}, "values": {"filled_shells": {"Pt 5d": {"electrons_per_atom": 8.9, "centre_eV": -4.06, "lower_mark_eV": -6.4, "upper_mark_eV": -2.1}, "Ge 4s": {"electrons_per_atom": 1.5, "centre_eV": -8.67, "lower_mark_eV": -11.4, "upper_mark_eV": -2.4}, "Ge 4p": {"electrons_per_atom": 2.6, "centre_eV": -3.97, "lower_mark_eV": -8.2, "upper_mark_eV": -0.7}}, "states_at_the_fermi_level_per_eV_per_atom": 0.29, "mean_states_per_eV_per_atom_in_ranges_from_the_fermi_level": {"−1.5 to 0 eV": 0.4, "−0.3 to 0 eV": 0.33, "0 to 0.3 eV": 0.26, "0 to 1.5 eV": 0.29}, "shares_at_the_fermi_level_percent": {"Ge 4p": 59, "Pt 5d": 26, "Ge 4s": 8, "the rest": 7}, "states_at_the_fermi_level_per_eV_per_atom_of_its_element": {"Pt 5d": 0.18, "Ge 4s": 0.041, "Ge 4p": 0.3}}, "ground_state": {"method": "r²SCAN", "program": "our DFT code", "energy_above_hull_meV_per_atom": 72, "magnetic_order": "none"}, "notes_on_the_results": {"notes": ["Within 1.5 eV of the Fermi level the density of states, per eV and atom and averaged over about 0.1 eV, is highest (0.47) at the lower end of that range. Within 1.5 eV of the Fermi level it is lowest (0.23) at +0.50 eV.", "The remaining notes are on the crystal's structure and ground state.", "Another structure of this formula, one from Alexandria in space group R-3m, lies 18 meV per atom below the crystal."]}, "run_times": {"this_property": ["Our DFT code, r²SCAN single point with density of states (7 atoms, 700 k-points, 4,332-point k-mesh for the density of states): 40 s on 16 vCPUs (AMD EPYC)."]}}